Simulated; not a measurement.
{"material": "amorphous Si₀.₈Nd₀.₂O₁.₉ on GaN", "family": "amorphous insulators on GaN and silicon carbide", "design": {"channel": "GaN", "host": "Si", "guest": "Nd", "share": 0.2, "nitrogen": 0}, "what": "one periodic stack of amorphous Si₀.₈Nd₀.₂O₁.₉ and GaN(0001), with two interfaces", "formula": "Ga120Nd8H18N120O85Si32", "method": "Quenched from the melt with the learned potential PET-MAD, and partly relaxed in r²SCAN (our DFT code) with the channel's inner planes held. The barriers use this stack's line-up, HSE06 edges for the channel, and dielectric-dependent PBE0 edges for the vibrating glass. The channel is two mirrored halves, whose backs are capped with hydrogen and face each other across a gap.", "check_against_measurements": {"summary": "Barriers for holes were compared with 18 photoemission values from three groups, mostly of simple oxides on GaN. A change of insulator within one group's values was 0.63 eV off, against 1.03 eV for predicting no change, but among the metal oxides alone it was hardly better than predicting no change. Barriers for electrons failed the same check (1.6 eV off, no better than no change), and oxynitrides, the interface's own dipole and the other properties are unchecked.", "properties": {"barrier for holes": {"bar": "missed, with an error in a change of 0.63 eV, where 0.5 was allowed and predicting no change gives 1.03", "least_change_taken_as_resolved": "0.65 eV"}}, "failed": {"barrier for electrons": "an error in a change of 1.63 eV, against a bar of 0.50 and 1.60 for predicting no change"}}, "known_limit": "Against 12 measured cases on GaN and SiC, ten of this method's conduction edges were within about 0.8 eV, as often high as low. MgO's was about 3 eV too low, and that of an oxide of Al and Ti 1.5 eV too high. So a change in the barrier for electrons between insulators was no better than predicting none. Where our DFT code holds a lanthanide's 4f shell in the core, it uses pslibrary's PAW files with an added f projector. That projector was set by agreement with VASP, so a repeat in VASP isn't wholly independent.", "caveats": ["The learned potential treated Nd as La. DFT has Nd with its 4f shell in the core, so the edges leave out any 4f levels.", "By our own rule, a cell is partly crystallised if its cations' strongest Bragg peak is over half a perfect crystal's. Glassy ones have 0.15 to 0.4 of it, and some lie between.", "The hybrid's gaps of these glasses can miss those of real films by about 2 eV either way. Silica's is 9.9 eV against a measured 8.9 (Afanas'ev and Stesmans, 2000), and MgO's barriers on GaN are 2.3 eV for holes and 0.1 for electrons, against a measured 1.2 and 2.8 (Supardan and colleagues, 2019)."], "against_photoemission": "This very pair wasn't compared. In the check's SiO₂ on GaN, the barrier for holes is within 0.1 eV of the median of 2 series of measurements (whose values span 1.2 eV). This design may miss by another amount.", "quench_ps": 13.8, "partly_crystallised": false, "strongest_bragg_peak_of_the_cations": 0.22, "barriers_ev": {"electrons": 2.615, "holes": 2.173}, "r2scan_gap_at_one_k_point_ev": 2.178, "largest_force_left_ev_angstrom": 0.092, "structure_from_learned_potential": {"lattice_angstrom": [[9.567, 5.524, 0.0], [-9.567, 5.524, 0.0], [0.0, 0.0, 46.794]], "sites_fractional": [["Ga", 0.0007, 0.4959, 0.5976], ["Ga", 0.1563, 0.8279, 0.5992], ["Ga", 0.9882, 0.9886, 0.5984], ["Ga", 0.1612, 0.3255, 0.597], ["Ga", 0.3316, 0.6637, 0.5951], ["Ga", 0.3227, 0.1608, 0.6026], ["Ga", 0.4893, 0.4942, 0.5995], ["Ga", 0.6596, 0.8273, 0.6014], ["Ga", 0.4956, 0.9866, 0.5976], ["Ga", 0.6494, 0.3058, 0.6009], ["Ga", 0.8134, 0.6532, 0.6041], ["Ga", 0.8283, 0.1626, 0.5985], ["N", 0.1607, 0.6644, 0.5849], ["N", 0.3275, 0.9959, 0.5877], ["N", 0.1602, 0.1582, 0.5853], ["N", 0.3232, 0.4919, 0.5842], ["N", 0.499, 0.8254, 0.5834], ["N", 0.4933, 0.3229, 0.5873], ["N", 0.6572, 0.659, 0.586], ["N", 0.8255, 0.9955, 0.586], ["N", 0.6611, 0.1562, 0.5845], ["N", 0.823, 0.4865, 0.5908], ["N", 0.9838, 0.8182, 0.5867], ["N", 0.9968, 0.3293, 0.5844], ["Ga", 0.166, 0.667, 0.5433], ["Ga", 0.3327, 0.0003, 0.5449], ["Ga", 0.1665, 0.1654, 0.5439], ["Ga", 0.3327, 0.4987, 0.5432], ["Ga", 0.5016, 0.833, 0.5429], ["Ga", 0.4988, 0.3315, 0.545], ["Ga", 0.6658, 0.6663, 0.5448], ["Ga", 0.8317, 0.9991, 0.5443], ["Ga", 0.6664, 0.1661, 0.5435], ["Ga", 0.8311, 0.4989, 0.5454], ["Ga", 0.997, 0.8306, 0.5447], ["Ga", 0.9999, 0.3327, 0.5432], ["N", 0.0, 0.5, 0.5304], ["N", 0.1667, 0.8333, 0.5304], ["N", 0.0, 0.0, 0.5304], ["N", 0.1667, 0.3333, 0.5304], ["N", 0.3333, 0.6667, 0.5304], ["N", 0.3333, 0.1667, 0.5304], ["N", 0.5, 0.5, 0.5304], ["N", 0.6667, 0.8333, 0.5304], ["N", 0.5, 0.0, 0.5304], ["N", 0.6667, 0.3333, 0.5304], ["N", 0.8333, 0.6667, 0.5304], ["N", 0.8333, 0.1667, 0.5304], ["Ga", 0.0, 0.5, 0.4886], ["Ga", 0.1667, 0.8333, 0.4886], ["Ga", 0.0, 0.0, 0.4886], ["Ga", 0.1667, 0.3333, 0.4886], ["Ga", 0.3333, 0.6667, 0.4886], ["Ga", 0.3333, 0.1667, 0.4886], ["Ga", 0.5, 0.5, 0.4886], ["Ga", 0.6667, 0.8333, 0.4886], ["Ga", 0.5, 0.0, 0.4886], ["Ga", 0.6667, 0.3333, 0.4886], ["Ga", 0.8333, 0.6667, 0.4886], ["Ga", 0.8333, 0.1667, 0.4886], ["N", 0.1667, 0.6667, 0.4749], ["N", 0.3333, 1.0, 0.4749], ["N", 0.1667, 0.1667, 0.4749], ["N", 0.3333, 0.5, 0.4749], ["N", 0.5, 0.8333, 0.4749], ["N", 0.5, 0.3333, 0.4749], ["N", 0.6667, 0.6667, 0.4749], ["N", 0.8333, 1.0, 0.4749], ["N", 0.6667, 0.1667, 0.4749], ["N", 0.8333, 0.5, 0.4749], ["N", 0.0, 0.8333, 0.4749], ["N", 1.0, 0.3333, 0.4749], ["Ga", 0.1667, 0.6667, 0.4331], ["Ga", 0.3333, 1.0, 0.4331], ["Ga", 0.1667, 0.1667, 0.4331], ["Ga", 0.3333, 0.5, 0.4331], ["Ga", 0.5, 0.8333, 0.4331], ["Ga", 0.5, 0.3333, 0.4331], ["Ga", 0.6667, 0.6667, 0.4331], ["Ga", 0.8333, 1.0, 0.4331], ["Ga", 0.6667, 0.1667, 0.4331], ["Ga", 0.8333, 0.5, 0.4331], ["Ga", 0.0, 0.8333, 0.4331], ["Ga", 1.0, 0.3333, 0.4331], ["N", 0.0, 0.5, 0.4194], ["N", 0.1667, 0.8333, 0.4194], ["N", 0.0, 0.0, 0.4194], ["N", 0.1667, 0.3333, 0.4194], ["N", 0.3333, 0.6667, 0.4194], ["N", 0.3333, 0.1667, 0.4194], ["N", 0.5, 0.5, 0.4194], ["N", 0.6667, 0.8333, 0.4194], ["N", 0.5, 0.0, 0.4194], ["N", 0.6667, 0.3333, 0.4194], ["N", 0.8333, 0.6667, 0.4194], ["N", 0.8333, 0.1667, 0.4194], ["Ga", 0.0, 0.5, 0.3776], ["Ga", 0.1667, 0.8333, 0.3776], ["Ga", 0.0, 0.0, 0.3776], ["Ga", 0.1667, 0.3333, 0.3776], ["Ga", 0.3333, 0.6667, 0.3776], ["Ga", 0.3333, 0.1667, 0.3776], ["Ga", 0.5, 0.5, 0.3776], ["Ga", 0.6667, 0.8333, 0.3776], ["Ga", 0.5, 0.0, 0.3776], ["Ga", 0.6667, 0.3333, 0.3776], ["Ga", 0.8333, 0.6667, 0.3776], ["Ga", 0.8333, 0.1667, 0.3776], ["N", 0.1667, 0.6667, 0.3639], ["N", 0.3333, 1.0, 0.3639], ["N", 0.1667, 0.1667, 0.3639], ["N", 0.3333, 0.5, 0.3639], ["N", 0.5, 0.8333, 0.3639], ["N", 0.5, 0.3333, 0.3639], ["N", 0.6667, 0.6667, 0.3639], ["N", 0.8333, 1.0, 0.3639], ["N", 0.6667, 0.1667, 0.3639], ["N", 0.8333, 0.5, 0.3639], ["N", 0.0, 0.8333, 0.3639], ["N", 1.0, 0.3333, 0.3639], ["H", 0.3333, 1.0, 0.3421], ["H", 0.1667, 0.1667, 0.3421], ["H", 0.3333, 0.5, 0.3421], ["H", 0.5, 0.8333, 0.3421], ["H", 0.6667, 0.6667, 0.3421], ["H", 0.6667, 0.1667, 0.3421], ["H", 0.8333, 0.5, 0.3421], ["H", 0.0, 0.8333, 0.3421], ["H", 1.0, 0.3333, 0.3421], ["Ga", 0.0001, 0.4987, 0.0027], ["Ga", 0.1706, 0.8309, 0.0016], ["Ga", 0.0065, 0.0002, 1.0], ["Ga", 0.1697, 0.3342, 0.0028], ["Ga", 0.333, 0.664, 0.0025], ["Ga", 0.3335, 0.1697, 0.9987], ["Ga", 0.5023, 0.5018, 0.9991], ["Ga", 0.6739, 0.8394, 0.9977], ["Ga", 0.4995, 0.0063, 0.0009], ["Ga", 0.6701, 0.3339, 0.9997], ["Ga", 0.8379, 0.6664, 0.9998], ["Ga", 0.8398, 0.1678, 0.0004], ["N", 0.1676, 0.6631, 0.0155], ["N", 0.3325, 0.0037, 0.0144], ["N", 0.1682, 0.1676, 0.0147], ["N", 0.3378, 0.5018, 0.0153], ["N", 0.5024, 0.8361, 0.0117], ["N", 0.5021, 0.3344, 0.0125], ["N", 0.6702, 0.6708, 0.0118], ["N", 0.8389, 0.0005, 0.0136], ["N", 0.6725, 0.1679, 0.0137], ["N", 0.8339, 0.5, 0.0155], ["N", 0.0037, 0.8323, 0.0137], ["N", 0.0018, 0.3327, 0.0147], ["Ga", 0.1665, 0.6661, 0.0565], ["Ga", 0.3331, 0.0011, 0.0556], ["Ga", 0.167, 0.1661, 0.0557], ["Ga", 0.3343, 0.5001, 0.0563], ["Ga", 0.5013, 0.8343, 0.0549], ["Ga", 0.5001, 0.3333, 0.0546], ["Ga", 0.6673, 0.6674, 0.0544], ["Ga", 0.8343, 1.0, 0.0552], ["Ga", 0.6682, 0.1677, 0.0553], ["Ga", 0.833, 0.5001, 0.056], ["Ga", 0.0002, 0.8329, 0.0553], ["Ga", 0.9999, 0.3329, 0.0561], ["N", 0.0, 0.5, 0.0692], ["N", 0.1667, 0.8333, 0.0692], ["N", 0.0, 0.0, 0.0692], ["N", 0.1667, 0.3333, 0.0692], ["N", 0.3333, 0.6667, 0.0692], ["N", 0.3333, 0.1667, 0.0692], ["N", 0.5, 0.5, 0.0692], ["N", 0.6667, 0.8333, 0.0692], ["N", 0.5, 0.0, 0.0692], ["N", 0.6667, 0.3333, 0.0692], ["N", 0.8333, 0.6667, 0.0692], ["N", 0.8333, 0.1667, 0.0692], ["Ga", 0.0, 0.5, 0.111], ["Ga", 0.1667, 0.8333, 0.111], ["Ga", 0.0, 0.0, 0.111], ["Ga", 0.1667, 0.3333, 0.111], ["Ga", 0.3333, 0.6667, 0.111], ["Ga", 0.3333, 0.1667, 0.111], ["Ga", 0.5, 0.5, 0.111], ["Ga", 0.6667, 0.8333, 0.111], ["Ga", 0.5, 0.0, 0.111], ["Ga", 0.6667, 0.3333, 0.111], ["Ga", 0.8333, 0.6667, 0.111], ["Ga", 0.8333, 0.1667, 0.111], ["N", 0.1667, 0.6667, 0.1247], ["N", 0.3333, 1.0, 0.1247], ["N", 0.1667, 0.1667, 0.1247], ["N", 0.3333, 0.5, 0.1247], ["N", 0.5, 0.8333, 0.1247], ["N", 0.5, 0.3333, 0.1247], ["N", 0.6667, 0.6667, 0.1247], ["N", 0.8333, 1.0, 0.1247], ["N", 0.6667, 0.1667, 0.1247], ["N", 0.8333, 0.5, 0.1247], ["N", 0.0, 0.8333, 0.1247], ["N", 1.0, 0.3333, 0.1247], ["Ga", 0.1667, 0.6667, 0.1665], ["Ga", 0.3333, 1.0, 0.1665], ["Ga", 0.1667, 0.1667, 0.1665], ["Ga", 0.3333, 0.5, 0.1665], ["Ga", 0.5, 0.8333, 0.1665], ["Ga", 0.5, 0.3333, 0.1665], ["Ga", 0.6667, 0.6667, 0.1665], ["Ga", 0.8333, 1.0, 0.1665], ["Ga", 0.6667, 0.1667, 0.1665], ["Ga", 0.8333, 0.5, 0.1665], ["Ga", 0.0, 0.8333, 0.1665], ["Ga", 1.0, 0.3333, 0.1665], ["N", 0.0, 0.5, 0.1802], ["N", 0.1667, 0.8333, 0.1802], ["N", 0.0, 0.0, 0.1802], ["N", 0.1667, 0.3333, 0.1802], ["N", 0.3333, 0.6667, 0.1802], ["N", 0.3333, 0.1667, 0.1802], ["N", 0.5, 0.5, 0.1802], ["N", 0.6667, 0.8333, 0.1802], ["N", 0.5, 0.0, 0.1802], ["N", 0.6667, 0.3333, 0.1802], ["N", 0.8333, 0.6667, 0.1802], ["N", 0.8333, 0.1667, 0.1802], ["Ga", 0.0, 0.5, 0.222], ["Ga", 0.1667, 0.8333, 0.222], ["Ga", 0.0, 0.0, 0.222], ["Ga", 0.1667, 0.3333, 0.222], ["Ga", 0.3333, 0.6667, 0.222], ["Ga", 0.3333, 0.1667, 0.222], ["Ga", 0.5, 0.5, 0.222], ["Ga", 0.6667, 0.8333, 0.222], ["Ga", 0.5, 0.0, 0.222], ["Ga", 0.6667, 0.3333, 0.222], ["Ga", 0.8333, 0.6667, 0.222], ["Ga", 0.8333, 0.1667, 0.222], ["N", 0.1667, 0.6667, 0.2357], ["N", 0.3333, 1.0, 0.2357], ["N", 0.1667, 0.1667, 0.2357], ["N", 0.3333, 0.5, 0.2357], ["N", 0.5, 0.8333, 0.2357], ["N", 0.5, 0.3333, 0.2357], ["N", 0.6667, 0.6667, 0.2357], ["N", 0.8333, 1.0, 0.2357], ["N", 0.6667, 0.1667, 0.2357], ["N", 0.8333, 0.5, 0.2357], ["N", 0.0, 0.8333, 0.2357], ["N", 1.0, 0.3333, 0.2357], ["H", 0.3333, 1.0, 0.2575], ["H", 0.1667, 0.1667, 0.2575], ["H", 0.3333, 0.5, 0.2575], ["H", 0.5, 0.8333, 0.2575], ["H", 0.6667, 0.6667, 0.2575], ["H", 0.6667, 0.1667, 0.2575], ["H", 0.8333, 0.5, 0.2575], ["H", 0.0, 0.8333, 0.2575], ["H", 1.0, 0.3333, 0.2575], ["O", 0.275, 0.6627, 0.8699], ["Si", 0.1938, 0.8393, 0.6687], ["O", 0.4523, 0.2193, 0.7171], ["O", 0.8404, 0.3679, 0.7369], ["O", 0.3116, 0.1473, 0.8746], ["Si", 0.5071, 0.0219, 0.9331], ["O", 0.945, 0.0206, 0.8055], ["Si", 0.7779, 0.0267, 0.9408], ["O", 0.9963, 0.9993, 0.6372], ["O", 0.3054, 0.1862, 0.9604], ["Si", 0.6715, 0.0366, 0.7146], ["O", 0.0337, 0.9946, 0.9614], ["O", 0.4725, 0.5165, 0.9609], ["O", 0.7214, 0.3752, 0.6852], ["Si", 0.4386, 0.775, 0.7383], ["Si", 0.4177, 0.5571, 0.6966], ["Si", 0.4396, 0.8635, 0.7988], ["O", 0.4719, 0.0842, 0.9049], ["O", 0.8538, 0.8049, 0.8433], ["Si", 0.9785, 0.9528, 0.8321], ["O", 0.2813, 0.4628, 0.9155], ["O", 0.389, 0.6182, 0.7262], ["O", 0.7913, 0.2564, 0.7854], ["Si", 0.3273, 0.4876, 0.948], ["O", 0.67, 0.7888, 0.8808], ["O", 0.1306, 0.8129, 0.6376], ["Nd", 0.0332, 0.359, 0.9252], ["Si", 0.0012, 0.1376, 0.7134], ["Si", 0.3108, 0.031, 0.8938], ["O", 0.1182, 0.8695, 0.6949], ["Si", 0.9885, 0.321, 0.6514], ["O", 0.8575, 0.6458, 0.9616], ["O", 0.4385, 0.4527, 0.6357], ["O", 0.9564, 0.3977, 0.828], ["Nd", 0.0961, 0.5061, 0.7198], ["O", 0.1054, 0.2754, 0.6385], ["O", 0.6253, 0.0951, 0.7428], ["O", 0.6103, 0.0713, 0.6866], ["O", 0.1912, 0.69, 0.6771], ["O", 0.7476, 0.6203, 0.6425], ["O", 0.3168, 0.8068, 0.731], ["O", 0.5528, 0.1968, 0.6393], ["O", 0.9306, 0.594, 0.7127], ["O", 0.0181, 0.0278, 0.7344], ["O", 0.0164, 0.6368, 0.873], ["O", 0.8578, 0.5422, 0.7785], ["Si", 0.3386, 0.6414, 0.8405], ["Si", 0.9856, 0.0252, 0.8956], ["Nd", 0.6118, 0.9502, 0.8731], ["O", 0.9278, 0.8589, 0.8972], ["O", 0.8184, 0.7965, 0.6878], ["O", 0.0987, 0.8528, 0.7645], ["Si", 0.4166, 0.245, 0.7892], ["O", 0.2747, 0.5167, 0.6787], ["Nd", 0.2862, 0.9952, 0.7273], ["O", 0.3064, 0.8872, 0.7987], ["O", 0.2195, 0.8113, 0.9654], ["O", 0.163, 0.6603, 0.9174], ["O", 0.8336, 0.0835, 0.7113], ["O", 0.1473, 0.3354, 0.8132], ["O", 0.7028, 0.8861, 0.959], ["O", 0.9805, 0.4869, 0.9632], ["Si", 0.8851, 0.3039, 0.8564], ["Si", 0.4897, 0.3643, 0.7316], ["O", 0.8679, 0.4899, 0.9174], ["O", 0.216, 0.9846, 0.9227], ["Si", 0.0925, 0.444, 0.8088], ["O", 0.8716, 0.1649, 0.9604], ["O", 0.0765, 0.4872, 0.638], ["O", 0.11, 0.93, 0.8222], ["O", 0.2188, 0.5993, 0.816], ["Nd", 0.5236, 0.3639, 0.6649], ["O", 0.0783, 0.282, 0.732], ["Si", 0.2715, 0.7406, 0.9433], ["O", 0.0138, 0.3272, 0.8771], ["Si", 0.7834, 0.4472, 0.7145], ["O", 0.7617, 0.5981, 0.8809], ["O", 0.3909, 0.2865, 0.8193], ["O", 0.4171, 0.8522, 0.9281], ["Si", 0.1753, 0.7134, 0.884], ["O", 0.4088, 0.415, 0.7089], ["O", 0.5393, 0.2139, 0.7804], ["Nd", 0.0977, 0.1843, 0.7754], ["O", 0.588, 0.8696, 0.7226], ["O", 0.3997, 0.5429, 0.8456], ["O", 0.4466, 0.7695, 0.7731], ["O", 0.4178, 0.3475, 0.7631], ["O", 0.8437, 0.2267, 0.6357], ["Si", 0.5202, 0.0534, 0.6576], ["O", 0.2726, 0.1633, 0.6424], ["Si", 0.1845, 0.9259, 0.7927], ["Si", 0.1186, 0.1366, 0.6513], ["O", 0.9912, 0.3454, 0.6845], ["O", 0.6915, 0.8267, 0.6395], ["O", 0.1852, 0.3637, 0.9639], ["O", 0.3575, 0.9733, 0.6712], ["O", 0.6631, 0.0555, 0.9241], ["O", 0.5342, 0.9586, 0.6341], ["O", 0.3464, 0.6826, 0.6336], ["O", 0.8622, 0.0465, 0.9102], ["Si", 0.715, 0.7292, 0.6612], ["O", 0.2711, 0.0936, 0.7802], ["O", 0.1177, 0.1416, 0.9146], ["O", 0.7725, 0.1404, 0.8532], ["O", 0.4993, 0.067, 0.9645], ["O", 0.5614, 0.6331, 0.6798], ["O", 0.4548, 0.8034, 0.8299], ["Si", 0.2275, 0.5978, 0.6553], ["O", 0.2579, 0.8796, 0.8782], ["O", 0.3102, 0.631, 0.9604], ["O", 0.0893, 0.1452, 0.6848], ["O", 0.021, 0.0615, 0.8611], ["O", 0.0421, 0.4449, 0.7754], ["O", 0.5807, 0.0132, 0.7973], ["Nd", 0.2693, 0.3151, 0.8581], ["Si", 0.1719, 0.0793, 0.9421], ["Si", 0.7943, 0.7566, 0.8759], ["O", 0.7992, 0.379, 0.8688], ["Si", 0.8582, 0.5278, 0.8843], ["O", 0.7036, 0.3646, 0.9615], ["Si", 0.8454, 0.5014, 0.9515], ["Si", 0.6366, 0.1446, 0.7758], ["O", 0.6592, 0.474, 0.7305], ["Si", 0.8746, 0.415, 0.7716], ["Nd", 0.902, 0.7739, 0.7291]]}, "structure_after_r2scan": {"lattice_angstrom": [[9.567, 5.524, 0.0], [-9.567, 5.524, 0.0], [0.0, 0.0, 46.794]], "sites_fractional": [["Ga", 0.0043, 0.4998, 0.5978], ["Ga", 0.1611, 0.8331, 0.5995], ["Ga", 0.9931, 0.9944, 0.5996], ["Ga", 0.1647, 0.3294, 0.5975], ["Ga", 0.3354, 0.6678, 0.5956], ["Ga", 0.3274, 0.1663, 0.6036], ["Ga", 0.4934, 0.4982, 0.5994], ["Ga", 0.6652, 0.8316, 0.6018], ["Ga", 0.5002, 0.9915, 0.5986], ["Ga", 0.6536, 0.3122, 0.601], ["Ga", 0.8178, 0.6585, 0.6042], ["Ga", 0.8321, 0.1675, 0.5995], ["N", 0.1645, 0.6687, 0.5852], ["N", 0.3325, 0.0008, 0.588], ["N", 0.1643, 0.1625, 0.5858], ["N", 0.3262, 0.4961, 0.5844], ["N", 0.5034, 0.8304, 0.584], ["N", 0.4963, 0.3264, 0.5871], ["N", 0.6617, 0.6635, 0.586], ["N", 0.8304, 0.0007, 0.5865], ["N", 0.6651, 0.1609, 0.585], ["N", 0.8271, 0.4915, 0.5907], ["N", 0.9883, 0.8237, 0.5872], ["N", 0.0004, 0.3333, 0.5847], ["Ga", 0.1665, 0.6676, 0.5436], ["Ga", 0.3336, 0.0013, 0.5453], ["Ga", 0.167, 0.1658, 0.5443], ["Ga", 0.3327, 0.4991, 0.5434], ["Ga", 0.5022, 0.8338, 0.5434], ["Ga", 0.4989, 0.3317, 0.5451], ["Ga", 0.6663, 0.667, 0.5449], ["Ga", 0.8324, 0.9998, 0.5448], ["Ga", 0.6669, 0.1664, 0.5438], ["Ga", 0.8315, 0.4995, 0.5455], ["Ga", 0.9973, 0.8314, 0.5451], ["Ga", 0.0001, 0.3329, 0.5435], ["N", 0.0, 0.5, 0.5304], ["N", 0.1667, 0.8333, 0.5304], ["N", 0.0, 0.0, 0.5304], ["N", 0.1667, 0.3333, 0.5304], ["N", 0.3333, 0.6667, 0.5304], ["N", 0.3333, 0.1667, 0.5304], ["N", 0.5, 0.5, 0.5304], ["N", 0.6667, 0.8333, 0.5304], ["N", 0.5, 0.0, 0.5304], ["N", 0.6667, 0.3333, 0.5304], ["N", 0.8333, 0.6667, 0.5304], ["N", 0.8333, 0.1667, 0.5304], ["Ga", 0.0, 0.5, 0.4886], ["Ga", 0.1667, 0.8333, 0.4886], ["Ga", 0.0, 0.0, 0.4886], ["Ga", 0.1667, 0.3333, 0.4886], ["Ga", 0.3333, 0.6667, 0.4886], ["Ga", 0.3333, 0.1667, 0.4886], ["Ga", 0.5, 0.5, 0.4886], ["Ga", 0.6667, 0.8333, 0.4886], ["Ga", 0.5, 0.0, 0.4886], ["Ga", 0.6667, 0.3333, 0.4886], ["Ga", 0.8333, 0.6667, 0.4886], ["Ga", 0.8333, 0.1667, 0.4886], ["N", 0.1667, 0.6667, 0.4749], ["N", 0.3333, 1.0, 0.4749], ["N", 0.1667, 0.1667, 0.4749], ["N", 0.3333, 0.5, 0.4749], ["N", 0.5, 0.8333, 0.4749], ["N", 0.5, 0.3333, 0.4749], ["N", 0.6667, 0.6667, 0.4749], ["N", 0.8333, 1.0, 0.4749], ["N", 0.6667, 0.1667, 0.4749], ["N", 0.8333, 0.5, 0.4749], ["N", 0.0, 0.8333, 0.4749], ["N", 1.0, 0.3333, 0.4749], ["Ga", 0.1667, 0.6667, 0.4331], ["Ga", 0.3333, 1.0, 0.4331], ["Ga", 0.1667, 0.1667, 0.4331], ["Ga", 0.3333, 0.5, 0.4331], ["Ga", 0.5, 0.8333, 0.4331], ["Ga", 0.5, 0.3333, 0.4331], ["Ga", 0.6667, 0.6667, 0.4331], ["Ga", 0.8333, 1.0, 0.4331], ["Ga", 0.6667, 0.1667, 0.4331], ["Ga", 0.8333, 0.5, 0.4331], ["Ga", 0.0, 0.8333, 0.4331], ["Ga", 1.0, 0.3333, 0.4331], ["N", 0.0, 0.5, 0.4194], ["N", 0.1667, 0.8333, 0.4194], ["N", 0.0, 0.0, 0.4194], ["N", 0.1667, 0.3333, 0.4194], ["N", 0.3333, 0.6667, 0.4194], ["N", 0.3333, 0.1667, 0.4194], ["N", 0.5, 0.5, 0.4194], ["N", 0.6667, 0.8333, 0.4194], ["N", 0.5, 0.0, 0.4194], ["N", 0.6667, 0.3333, 0.4194], ["N", 0.8333, 0.6667, 0.4194], ["N", 0.8333, 0.1667, 0.4194], ["Ga", 0.0, 0.5, 0.3776], ["Ga", 0.1667, 0.8333, 0.3776], ["Ga", 0.0, 0.0, 0.3776], ["Ga", 0.1667, 0.3333, 0.3776], ["Ga", 0.3333, 0.6667, 0.3776], ["Ga", 0.3333, 0.1667, 0.3776], ["Ga", 0.5, 0.5, 0.3776], ["Ga", 0.6667, 0.8333, 0.3776], ["Ga", 0.5, 0.0, 0.3776], ["Ga", 0.6667, 0.3333, 0.3776], ["Ga", 0.8333, 0.6667, 0.3776], ["Ga", 0.8333, 0.1667, 0.3776], ["N", 0.1667, 0.6667, 0.3639], ["N", 0.3333, 1.0, 0.3639], ["N", 0.1667, 0.1667, 0.3639], ["N", 0.3333, 0.5, 0.3639], ["N", 0.5, 0.8333, 0.3639], ["N", 0.5, 0.3333, 0.3639], ["N", 0.6667, 0.6667, 0.3639], ["N", 0.8333, 1.0, 0.3639], ["N", 0.6667, 0.1667, 0.3639], ["N", 0.8333, 0.5, 0.3639], ["N", 0.0, 0.8333, 0.3639], ["N", 1.0, 0.3333, 0.3639], ["H", 0.3333, 1.0, 0.3421], ["H", 0.1667, 0.1667, 0.3421], ["H", 0.3333, 0.5, 0.3421], ["H", 0.5, 0.8333, 0.3421], ["H", 0.6667, 0.6667, 0.3421], ["H", 0.6667, 0.1667, 0.3421], ["H", 0.8333, 0.5, 0.3421], ["H", 0.0, 0.8333, 0.3421], ["H", 1.0, 0.3333, 0.3421], ["Ga", 0.0009, 0.5004, 0.002], ["Ga", 0.1715, 0.8332, 0.0011], ["Ga", 0.008, 0.0024, 0.9996], ["Ga", 0.1699, 0.3362, 0.0022], ["Ga", 0.3338, 0.6667, 0.0021], ["Ga", 0.3344, 0.1729, 0.9987], ["Ga", 0.5026, 0.5044, 0.9986], ["Ga", 0.6751, 0.8425, 0.9968], ["Ga", 0.5009, 0.0093, 0.9998], ["Ga", 0.671, 0.3365, 0.9992], ["Ga", 0.8388, 0.6686, 0.9995], ["Ga", 0.8406, 0.17, 0.9992], ["N", 0.1684, 0.6652, 0.0151], ["N", 0.3343, 0.0061, 0.0138], ["N", 0.1688, 0.1702, 0.0146], ["N", 0.3378, 0.5038, 0.0149], ["N", 0.5037, 0.8388, 0.0111], ["N", 0.5035, 0.3376, 0.0123], ["N", 0.671, 0.6733, 0.0114], ["N", 0.8401, 0.0033, 0.0129], ["N", 0.6735, 0.1701, 0.013], ["N", 0.8354, 0.5021, 0.0151], ["N", 0.0048, 0.8346, 0.0134], ["N", 0.0018, 0.3342, 0.0142], ["Ga", 0.1664, 0.6663, 0.0563], ["Ga", 0.3334, 0.0014, 0.0553], ["Ga", 0.1669, 0.1666, 0.0557], ["Ga", 0.3342, 0.5002, 0.0561], ["Ga", 0.5015, 0.8348, 0.0546], ["Ga", 0.5004, 0.3338, 0.0546], ["Ga", 0.6673, 0.6678, 0.0543], ["Ga", 0.8345, 0.0005, 0.0548], ["Ga", 0.6683, 0.1679, 0.055], ["Ga", 0.8331, 0.5002, 0.0558], ["Ga", 0.0004, 0.8333, 0.0552], ["Ga", 0.9997, 0.333, 0.0558], ["N", 0.0, 0.5, 0.0692], ["N", 0.1667, 0.8333, 0.0692], ["N", 0.0, 0.0, 0.0692], ["N", 0.1667, 0.3333, 0.0692], ["N", 0.3333, 0.6667, 0.0692], ["N", 0.3333, 0.1667, 0.0692], ["N", 0.5, 0.5, 0.0692], ["N", 0.6667, 0.8333, 0.0692], ["N", 0.5, 0.0, 0.0692], ["N", 0.6667, 0.3333, 0.0692], ["N", 0.8333, 0.6667, 0.0692], ["N", 0.8333, 0.1667, 0.0692], ["Ga", 0.0, 0.5, 0.111], ["Ga", 0.1667, 0.8333, 0.111], ["Ga", 0.0, 0.0, 0.111], ["Ga", 0.1667, 0.3333, 0.111], ["Ga", 0.3333, 0.6667, 0.111], ["Ga", 0.3333, 0.1667, 0.111], ["Ga", 0.5, 0.5, 0.111], ["Ga", 0.6667, 0.8333, 0.111], ["Ga", 0.5, 0.0, 0.111], ["Ga", 0.6667, 0.3333, 0.111], ["Ga", 0.8333, 0.6667, 0.111], ["Ga", 0.8333, 0.1667, 0.111], ["N", 0.1667, 0.6667, 0.1247], ["N", 0.3333, 1.0, 0.1247], ["N", 0.1667, 0.1667, 0.1247], ["N", 0.3333, 0.5, 0.1247], ["N", 0.5, 0.8333, 0.1247], ["N", 0.5, 0.3333, 0.1247], ["N", 0.6667, 0.6667, 0.1247], ["N", 0.8333, 1.0, 0.1247], ["N", 0.6667, 0.1667, 0.1247], ["N", 0.8333, 0.5, 0.1247], ["N", 0.0, 0.8333, 0.1247], ["N", 1.0, 0.3333, 0.1247], ["Ga", 0.1667, 0.6667, 0.1665], ["Ga", 0.3333, 1.0, 0.1665], ["Ga", 0.1667, 0.1667, 0.1665], ["Ga", 0.3333, 0.5, 0.1665], ["Ga", 0.5, 0.8333, 0.1665], ["Ga", 0.5, 0.3333, 0.1665], ["Ga", 0.6667, 0.6667, 0.1665], ["Ga", 0.8333, 1.0, 0.1665], ["Ga", 0.6667, 0.1667, 0.1665], ["Ga", 0.8333, 0.5, 0.1665], ["Ga", 0.0, 0.8333, 0.1665], ["Ga", 1.0, 0.3333, 0.1665], ["N", 0.0, 0.5, 0.1802], ["N", 0.1667, 0.8333, 0.1802], ["N", 0.0, 0.0, 0.1802], ["N", 0.1667, 0.3333, 0.1802], ["N", 0.3333, 0.6667, 0.1802], ["N", 0.3333, 0.1667, 0.1802], ["N", 0.5, 0.5, 0.1802], ["N", 0.6667, 0.8333, 0.1802], ["N", 0.5, 0.0, 0.1802], ["N", 0.6667, 0.3333, 0.1802], ["N", 0.8333, 0.6667, 0.1802], ["N", 0.8333, 0.1667, 0.1802], ["Ga", 0.0, 0.5, 0.222], ["Ga", 0.1667, 0.8333, 0.222], ["Ga", 0.0, 0.0, 0.222], ["Ga", 0.1667, 0.3333, 0.222], ["Ga", 0.3333, 0.6667, 0.222], ["Ga", 0.3333, 0.1667, 0.222], ["Ga", 0.5, 0.5, 0.222], ["Ga", 0.6667, 0.8333, 0.222], ["Ga", 0.5, 0.0, 0.222], ["Ga", 0.6667, 0.3333, 0.222], ["Ga", 0.8333, 0.6667, 0.222], ["Ga", 0.8333, 0.1667, 0.222], ["N", 0.1667, 0.6667, 0.2357], ["N", 0.3333, 1.0, 0.2357], ["N", 0.1667, 0.1667, 0.2357], ["N", 0.3333, 0.5, 0.2357], ["N", 0.5, 0.8333, 0.2357], ["N", 0.5, 0.3333, 0.2357], ["N", 0.6667, 0.6667, 0.2357], ["N", 0.8333, 1.0, 0.2357], ["N", 0.6667, 0.1667, 0.2357], ["N", 0.8333, 0.5, 0.2357], ["N", 0.0, 0.8333, 0.2357], ["N", 1.0, 0.3333, 0.2357], ["H", 0.3333, 1.0, 0.2575], ["H", 0.1667, 0.1667, 0.2575], ["H", 0.3333, 0.5, 0.2575], ["H", 0.5, 0.8333, 0.2575], ["H", 0.6667, 0.6667, 0.2575], ["H", 0.6667, 0.1667, 0.2575], ["H", 0.8333, 0.5, 0.2575], ["H", 0.0, 0.8333, 0.2575], ["H", 1.0, 0.3333, 0.2575], ["O", 0.2784, 0.6835, 0.8678], ["Si", 0.2058, 0.8536, 0.6694], ["O", 0.4683, 0.2308, 0.7154], ["O", 0.8548, 0.3875, 0.7337], ["O", 0.3205, 0.1695, 0.8742], ["Si", 0.507, 0.0236, 0.931], ["O", 0.965, 0.0336, 0.8054], ["Si", 0.7793, 0.0315, 0.9392], ["O", 0.0048, 0.0111, 0.6383], ["O", 0.3077, 0.1965, 0.9608], ["Si", 0.6855, 0.062, 0.7162], ["O", 0.0371, 0.0015, 0.9609], ["O", 0.4704, 0.5211, 0.9605], ["O", 0.7504, 0.3981, 0.6795], ["Si", 0.4565, 0.7894, 0.7387], ["Si", 0.4321, 0.5704, 0.6968], ["Si", 0.4692, 0.8873, 0.7989], ["O", 0.4756, 0.0892, 0.9027], ["O", 0.8849, 0.8115, 0.8419], ["Si", 0.0015, 0.964, 0.831], ["O", 0.2781, 0.4697, 0.9151], ["O", 0.4155, 0.6337, 0.7271], ["O", 0.8055, 0.2985, 0.7842], ["Si", 0.3257, 0.4935, 0.9477], ["O", 0.6891, 0.8088, 0.8744], ["O", 0.1461, 0.8317, 0.6381], ["Nd", 0.0371, 0.3679, 0.9245], ["Si", 0.0134, 0.1537, 0.7158], ["Si", 0.3156, 0.0479, 0.8925], ["O", 0.1338, 0.8886, 0.6957], ["Si", 0.9989, 0.3338, 0.6522], ["O", 0.8584, 0.6488, 0.9612], ["O", 0.4465, 0.4601, 0.6356], ["O", 0.9733, 0.4337, 0.8274], ["Nd", 0.1135, 0.5218, 0.72], ["O", 0.1138, 0.2855, 0.6391], ["O", 0.6332, 0.1182, 0.7445], ["O", 0.626, 0.0965, 0.6877], ["O", 0.2007, 0.7033, 0.6775], ["O", 0.7561, 0.6297, 0.6427], ["O", 0.3271, 0.8091, 0.7312], ["O", 0.5565, 0.2101, 0.6401], ["O", 0.9551, 0.6114, 0.7093], ["O", 0.0256, 0.0395, 0.7361], ["O", 0.0174, 0.6486, 0.8723], ["O", 0.859, 0.5763, 0.7698], ["Si", 0.3469, 0.6599, 0.8396], ["Si", 0.992, 0.0328, 0.8948], ["Nd", 0.6397, 0.977, 0.8704], ["O", 0.9336, 0.8667, 0.8965], ["O", 0.8286, 0.8033, 0.6891], ["O", 0.1242, 0.8617, 0.7626], ["Si", 0.4236, 0.2577, 0.7874], ["O", 0.2875, 0.5347, 0.6801], ["Nd", 0.3096, 0.0048, 0.7264], ["O", 0.3393, 0.9158, 0.7971], ["O", 0.215, 0.8145, 0.9644], ["O", 0.1627, 0.6667, 0.9161], ["O", 0.8476, 0.1095, 0.7136], ["O", 0.1442, 0.356, 0.8095], ["O", 0.7056, 0.8926, 0.9579], ["O", 0.9816, 0.489, 0.9622], ["Si", 0.9051, 0.327, 0.8545], ["Si", 0.5082, 0.3778, 0.729], ["O", 0.8691, 0.496, 0.9166], ["O", 0.225, 0.0021, 0.9221], ["Si", 0.1014, 0.4736, 0.806], ["O", 0.8709, 0.1716, 0.9584], ["O", 0.0877, 0.4989, 0.6382], ["O", 0.1372, 0.9504, 0.8196], ["O", 0.2366, 0.6246, 0.8134], ["Nd", 0.5429, 0.3838, 0.6653], ["O", 0.0955, 0.2989, 0.7345], ["Si", 0.2692, 0.745, 0.9424], ["O", 0.0334, 0.3472, 0.8753], ["Si", 0.8062, 0.4667, 0.7093], ["O", 0.7637, 0.6057, 0.8794], ["O", 0.3496, 0.2838, 0.8134], ["O", 0.4132, 0.855, 0.9267], ["Si", 0.1768, 0.7279, 0.8831], ["O", 0.4198, 0.424, 0.7072], ["O", 0.5514, 0.2293, 0.7873], ["Nd", 0.1234, 0.1968, 0.7767], ["O", 0.6011, 0.894, 0.7225], ["O", 0.3966, 0.5521, 0.8454], ["O", 0.4752, 0.7924, 0.7733], ["O", 0.4494, 0.3684, 0.7613], ["O", 0.8543, 0.2395, 0.6363], ["Si", 0.5333, 0.0707, 0.6587], ["O", 0.28, 0.1731, 0.6435], ["Si", 0.2099, 0.9421, 0.7903], ["Si", 0.1268, 0.1477, 0.6528], ["O", 0.0073, 0.3623, 0.6851], ["O", 0.706, 0.8383, 0.6395], ["O", 0.1825, 0.3688, 0.9631], ["O", 0.3712, 0.9842, 0.6729], ["O", 0.6616, 0.0526, 0.9214], ["O", 0.5481, 0.9759, 0.6352], ["O", 0.3545, 0.695, 0.6339], ["O", 0.8646, 0.053, 0.9082], ["Si", 0.7286, 0.7417, 0.662], ["O", 0.2915, 0.1051, 0.7746], ["O", 0.118, 0.1514, 0.9148], ["O", 0.7999, 0.163, 0.8496], ["O", 0.5045, 0.068, 0.9628], ["O", 0.5719, 0.6446, 0.679], ["O", 0.4735, 0.8225, 0.8303], ["Si", 0.2371, 0.6106, 0.656], ["O", 0.2503, 0.8938, 0.8773], ["O", 0.3092, 0.6366, 0.9598], ["O", 0.096, 0.1595, 0.6862], ["O", 0.0347, 0.0698, 0.8605], ["O", 0.0518, 0.4913, 0.7734], ["O", 0.6129, 0.0368, 0.7982], ["Nd", 0.259, 0.3258, 0.8563], ["Si", 0.1758, 0.0904, 0.942], ["Si", 0.8084, 0.7676, 0.8732], ["O", 0.8084, 0.3881, 0.8682], ["Si", 0.8612, 0.5363, 0.8836], ["O", 0.7047, 0.3684, 0.9609], ["Si", 0.8467, 0.505, 0.9509], ["Si", 0.6537, 0.1704, 0.7779], ["O", 0.6748, 0.4885, 0.7236], ["Si", 0.8833, 0.4496, 0.7674], ["Nd", 0.9279, 0.7846, 0.7296]]}, "definitions": "The barrier for holes is the channel's valence edge less the insulator's, and that for electrons is the insulator's conduction edge less the channel's. By our own rule, the glass's valence edge passes over one filled level for every 20 anions, which in oxides usually puts it 0.2 to 0.7 eV under the highest, and with nitrogen can put it further. Its conduction edge passes over up to as many empty levels that are spread over fewer than ten atoms.", "run_times": ["r²SCAN and HSE06 on the channel's crystal in our DFT code (4 atoms): 11 s on 16 vCPUs (Intel Xeon).", "melt, quench and vibrations of the glass with PET-MAD, 6 runs (116 atoms): 2,160 to 2,812 s each on 4 vCPUs (AMD EPYC).", "r²SCAN relaxation of the glass in our DFT code, 6 runs (116 atoms): 204 to 504 s each on 16 vCPUs (AMD EPYC, Intel Xeon).", "levels of the glass in our DFT code, once with HSE06 and twice with dielectric-dependent PBE0, 6 runs (116 atoms): 212 to 333 s each on 16 vCPUs (AMD EPYC).", "melt and quench of the insulator on the channel with PET-MAD, 10 runs (293 atoms): 1,162 to 1,836 s each on 16 vCPUs (AMD EPYC).", "r²SCAN relaxation of the stack in our DFT code, 10 runs (383 atoms): 676 to 1,951 s each on 16 vCPUs (Intel Xeon)."]}